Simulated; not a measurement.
{"material": "amorphous Sr₀.₉Si₀.₁O₁.₁ on GaN", "family": "amorphous insulators on GaN and silicon carbide", "design": {"channel": "GaN", "host": "Sr", "guest": "Si", "share": 0.1, "nitrogen": 0}, "what": "one periodic stack of amorphous Sr₀.₉Si₀.₁O₁.₁ and GaN(0001), with two interfaces", "formula": "Ga120Sr46H18N120O65Si5", "method": "Quenched from the melt with the learned potential PET-MAD, and partly relaxed in r²SCAN with the channel's inner planes held. The barriers use this stack's line-up, HSE06 edges for the channel, and dielectric-dependent PBE0 edges for the vibrating glass. The channel is two mirrored halves, whose backs are capped with hydrogen and face each other across a gap.", "check_against_measurements": {"summary": "Barriers for holes were compared with 18 photoemission values from three groups, mostly of simple oxides on GaN. A change of insulator within one group's values was 0.63 eV off, against 1.03 eV for predicting no change, but among the metal oxides alone it was hardly better than predicting no change. Barriers for electrons failed the same check (1.6 eV off, no better than no change), and oxynitrides, the interface's own dipole and the other properties are unchecked.", "properties": {"barrier for holes": {"bar": "missed, with an error in a change of 0.63 eV, where 0.5 was allowed and predicting no change gives 1.03", "least_change_taken_as_resolved": "0.65 eV"}}, "failed": {"barrier for electrons": "an error in a change of 1.63 eV, against a bar of 0.50 and 1.60 for predicting no change"}}, "known_limit": "Against 12 measured cases on GaN and SiC, ten of this method's conduction edges were within about 0.8 eV, as often high as low. MgO's was about 3 eV too low, and that of an oxide of Al and Ti 1.5 eV too high. So a change in the barrier for electrons between insulators was no better than predicting none.", "caveats": ["By our own rule, a cell is partly crystallised if its cations' strongest Bragg peak is over half a perfect crystal's. Glassy ones have 0.15 to 0.4 of it, and some lie between.", "The hybrid's gaps of these glasses can miss those of real films by about 2 eV either way. Silica's is 9.9 eV against a measured 8.9 (Afanas'ev and Stesmans, 2000), and MgO's barriers on GaN are 2.3 eV for holes and 0.1 for electrons, against a measured 1.2 and 2.8 (Supardan and colleagues, 2019)."], "quench_ps": 13.8, "partly_crystallised": false, "strongest_bragg_peak_of_the_cations": 0.244, "barriers_ev": {"electrons": 1.593, "holes": -0.029}, "r2scan_gap_at_one_k_point_ev": 1.216, "largest_force_left_ev_angstrom": 0.16, "structure_from_learned_potential": {"lattice_angstrom": [[9.567, 5.524, 0.0], [-9.567, 5.524, 0.0], [0.0, 0.0, 50.809]], "sites_fractional": [["Ga", 0.9927, 0.4909, 0.555], ["Ga", 0.1589, 0.8166, 0.5555], ["Ga", 0.9912, 0.9844, 0.5564], ["Ga", 0.1657, 0.3307, 0.5555], ["Ga", 0.3471, 0.6596, 0.5542], ["Ga", 0.3357, 0.1678, 0.5552], ["Ga", 0.5215, 0.509, 0.5504], ["Ga", 0.6653, 0.8387, 0.5378], ["Ga", 0.4933, 0.9963, 0.5555], ["Ga", 0.6683, 0.3364, 0.5411], ["Ga", 0.8133, 0.6547, 0.5511], ["Ga", 0.8329, 0.1654, 0.5545], ["N", 0.1702, 0.6549, 0.5421], ["N", 0.326, 0.9937, 0.542], ["N", 0.1613, 0.1579, 0.5429], ["N", 0.3407, 0.4915, 0.5402], ["N", 0.4962, 0.8371, 0.5385], ["N", 0.4978, 0.3316, 0.538], ["N", 0.6674, 0.6742, 0.5348], ["N", 0.8369, 0.0032, 0.539], ["N", 0.6628, 0.1635, 0.5404], ["N", 0.8362, 0.5029, 0.5375], ["N", 0.9927, 0.8198, 0.5412], ["N", 0.9985, 0.3288, 0.5406], ["Ga", 0.1667, 0.665, 0.5028], ["Ga", 0.3313, 0.9991, 0.5028], ["Ga", 0.1661, 0.1659, 0.5032], ["Ga", 0.333, 0.4983, 0.5019], ["Ga", 0.4932, 0.8333, 0.4997], ["Ga", 0.4957, 0.3321, 0.4997], ["Ga", 0.6669, 0.664, 0.4976], ["Ga", 0.8406, 0.0063, 0.5001], ["Ga", 0.6662, 0.1621, 0.5008], ["Ga", 0.8378, 0.5036, 0.4994], ["Ga", 0.0002, 0.8326, 0.5024], ["Ga", 0.0009, 0.3339, 0.5023], ["N", 0.0, 0.5, 0.4885], ["N", 0.1667, 0.8333, 0.4885], ["N", 0.0, 0.0, 0.4885], ["N", 0.1667, 0.3333, 0.4885], ["N", 0.3333, 0.6667, 0.4885], ["N", 0.3333, 0.1667, 0.4885], ["N", 0.5, 0.5, 0.4885], ["N", 0.6667, 0.8333, 0.4885], ["N", 0.5, 0.0, 0.4885], ["N", 0.6667, 0.3333, 0.4885], ["N", 0.8333, 0.6667, 0.4885], ["N", 0.8333, 0.1667, 0.4885], ["Ga", 0.0, 0.5, 0.45], ["Ga", 0.1667, 0.8333, 0.45], ["Ga", 0.0, 0.0, 0.45], ["Ga", 0.1667, 0.3333, 0.45], ["Ga", 0.3333, 0.6667, 0.45], ["Ga", 0.3333, 0.1667, 0.45], ["Ga", 0.5, 0.5, 0.45], ["Ga", 0.6667, 0.8333, 0.45], ["Ga", 0.5, 0.0, 0.45], ["Ga", 0.6667, 0.3333, 0.45], ["Ga", 0.8333, 0.6667, 0.45], ["Ga", 0.8333, 0.1667, 0.45], ["N", 0.1667, 0.6667, 0.4374], ["N", 0.3333, 1.0, 0.4374], ["N", 0.1667, 0.1667, 0.4374], ["N", 0.3333, 0.5, 0.4374], ["N", 0.5, 0.8333, 0.4374], ["N", 0.5, 0.3333, 0.4374], ["N", 0.6667, 0.6667, 0.4374], ["N", 0.8333, 1.0, 0.4374], ["N", 0.6667, 0.1667, 0.4374], ["N", 0.8333, 0.5, 0.4374], ["N", 0.0, 0.8333, 0.4374], ["N", 1.0, 0.3333, 0.4374], ["Ga", 0.1667, 0.6667, 0.3989], ["Ga", 0.3333, 1.0, 0.3989], ["Ga", 0.1667, 0.1667, 0.3989], ["Ga", 0.3333, 0.5, 0.3989], ["Ga", 0.5, 0.8333, 0.3989], ["Ga", 0.5, 0.3333, 0.3989], ["Ga", 0.6667, 0.6667, 0.3989], ["Ga", 0.8333, 1.0, 0.3989], ["Ga", 0.6667, 0.1667, 0.3989], ["Ga", 0.8333, 0.5, 0.3989], ["Ga", 0.0, 0.8333, 0.3989], ["Ga", 1.0, 0.3333, 0.3989], ["N", 0.0, 0.5, 0.3863], ["N", 0.1667, 0.8333, 0.3863], ["N", 0.0, 0.0, 0.3863], ["N", 0.1667, 0.3333, 0.3863], ["N", 0.3333, 0.6667, 0.3863], ["N", 0.3333, 0.1667, 0.3863], ["N", 0.5, 0.5, 0.3863], ["N", 0.6667, 0.8333, 0.3863], ["N", 0.5, 0.0, 0.3863], ["N", 0.6667, 0.3333, 0.3863], ["N", 0.8333, 0.6667, 0.3863], ["N", 0.8333, 0.1667, 0.3863], ["Ga", 0.0, 0.5, 0.3478], ["Ga", 0.1667, 0.8333, 0.3478], ["Ga", 0.0, 0.0, 0.3478], ["Ga", 0.1667, 0.3333, 0.3478], ["Ga", 0.3333, 0.6667, 0.3478], ["Ga", 0.3333, 0.1667, 0.3478], ["Ga", 0.5, 0.5, 0.3478], ["Ga", 0.6667, 0.8333, 0.3478], ["Ga", 0.5, 0.0, 0.3478], ["Ga", 0.6667, 0.3333, 0.3478], ["Ga", 0.8333, 0.6667, 0.3478], ["Ga", 0.8333, 0.1667, 0.3478], ["N", 0.1667, 0.6667, 0.3352], ["N", 0.3333, 1.0, 0.3352], ["N", 0.1667, 0.1667, 0.3352], ["N", 0.3333, 0.5, 0.3352], ["N", 0.5, 0.8333, 0.3352], ["N", 0.5, 0.3333, 0.3352], ["N", 0.6667, 0.6667, 0.3352], ["N", 0.8333, 1.0, 0.3352], ["N", 0.6667, 0.1667, 0.3352], ["N", 0.8333, 0.5, 0.3352], ["N", 0.0, 0.8333, 0.3352], ["N", 1.0, 0.3333, 0.3352], ["H", 0.3333, 1.0, 0.3151], ["H", 0.1667, 0.1667, 0.3151], ["H", 0.3333, 0.5, 0.3151], ["H", 0.5, 0.8333, 0.3151], ["H", 0.6667, 0.6667, 0.3151], ["H", 0.6667, 0.1667, 0.3151], ["H", 0.8333, 0.5, 0.3151], ["H", 0.0, 0.8333, 0.3151], ["H", 1.0, 0.3333, 0.3151], ["Ga", 0.0067, 0.5032, 0.997], ["Ga", 0.1787, 0.8342, 0.9975], ["Ga", 0.0022, 0.0017, 0.9983], ["Ga", 0.1686, 0.3335, 0.0033], ["Ga", 0.3349, 0.6628, 0.002], ["Ga", 0.3331, 0.1679, 0.0082], ["Ga", 0.5013, 0.5007, 0.9993], ["Ga", 0.673, 0.8363, 0.9969], ["Ga", 0.5023, 0.9995, 0.0076], ["Ga", 0.658, 0.3218, 0.9974], ["Ga", 0.828, 0.6553, 0.9979], ["Ga", 0.8391, 0.1714, 0.9981], ["N", 0.1712, 0.6688, 0.0127], ["N", 0.3356, 0.0016, 0.0139], ["N", 0.1658, 0.1645, 0.0144], ["N", 0.3382, 0.4991, 0.0144], ["N", 0.5027, 0.8322, 0.0125], ["N", 0.5011, 0.3356, 0.0128], ["N", 0.6666, 0.6667, 0.0115], ["N", 0.8365, 0.0024, 0.0117], ["N", 0.6691, 0.1657, 0.013], ["N", 0.8295, 0.4892, 0.0109], ["N", 0.0031, 0.8292, 0.0098], ["N", 0.0028, 0.3368, 0.0127], ["Ga", 0.166, 0.6662, 0.0508], ["Ga", 0.3315, 0.9977, 0.053], ["Ga", 0.1638, 0.1657, 0.0526], ["Ga", 0.3346, 0.4999, 0.052], ["Ga", 0.5011, 0.831, 0.0517], ["Ga", 0.5032, 0.3367, 0.0518], ["Ga", 0.6674, 0.6674, 0.0502], ["Ga", 0.8336, 0.0004, 0.0501], ["Ga", 0.6699, 0.1694, 0.0516], ["Ga", 0.8337, 0.499, 0.0497], ["Ga", 0.9999, 0.8323, 0.0494], ["Ga", 0.9993, 0.3345, 0.0508], ["N", 0.0, 0.5, 0.0637], ["N", 0.1667, 0.8333, 0.0637], ["N", 0.0, 0.0, 0.0637], ["N", 0.1667, 0.3333, 0.0637], ["N", 0.3333, 0.6667, 0.0637], ["N", 0.3333, 0.1667, 0.0637], ["N", 0.5, 0.5, 0.0637], ["N", 0.6667, 0.8333, 0.0637], ["N", 0.5, 0.0, 0.0637], ["N", 0.6667, 0.3333, 0.0637], ["N", 0.8333, 0.6667, 0.0637], ["N", 0.8333, 0.1667, 0.0637], ["Ga", 0.0, 0.5, 0.1022], ["Ga", 0.1667, 0.8333, 0.1022], ["Ga", 0.0, 0.0, 0.1022], ["Ga", 0.1667, 0.3333, 0.1022], ["Ga", 0.3333, 0.6667, 0.1022], ["Ga", 0.3333, 0.1667, 0.1022], ["Ga", 0.5, 0.5, 0.1022], ["Ga", 0.6667, 0.8333, 0.1022], ["Ga", 0.5, 0.0, 0.1022], ["Ga", 0.6667, 0.3333, 0.1022], ["Ga", 0.8333, 0.6667, 0.1022], ["Ga", 0.8333, 0.1667, 0.1022], ["N", 0.1667, 0.6667, 0.1148], ["N", 0.3333, 1.0, 0.1148], ["N", 0.1667, 0.1667, 0.1148], ["N", 0.3333, 0.5, 0.1148], ["N", 0.5, 0.8333, 0.1148], ["N", 0.5, 0.3333, 0.1148], ["N", 0.6667, 0.6667, 0.1148], ["N", 0.8333, 1.0, 0.1148], ["N", 0.6667, 0.1667, 0.1148], ["N", 0.8333, 0.5, 0.1148], ["N", 0.0, 0.8333, 0.1148], ["N", 1.0, 0.3333, 0.1148], ["Ga", 0.1667, 0.6667, 0.1533], ["Ga", 0.3333, 1.0, 0.1533], ["Ga", 0.1667, 0.1667, 0.1533], ["Ga", 0.3333, 0.5, 0.1533], ["Ga", 0.5, 0.8333, 0.1533], ["Ga", 0.5, 0.3333, 0.1533], ["Ga", 0.6667, 0.6667, 0.1533], ["Ga", 0.8333, 1.0, 0.1533], ["Ga", 0.6667, 0.1667, 0.1533], ["Ga", 0.8333, 0.5, 0.1533], ["Ga", 0.0, 0.8333, 0.1533], ["Ga", 1.0, 0.3333, 0.1533], ["N", 0.0, 0.5, 0.1659], ["N", 0.1667, 0.8333, 0.1659], ["N", 0.0, 0.0, 0.1659], ["N", 0.1667, 0.3333, 0.1659], ["N", 0.3333, 0.6667, 0.1659], ["N", 0.3333, 0.1667, 0.1659], ["N", 0.5, 0.5, 0.1659], ["N", 0.6667, 0.8333, 0.1659], ["N", 0.5, 0.0, 0.1659], ["N", 0.6667, 0.3333, 0.1659], ["N", 0.8333, 0.6667, 0.1659], ["N", 0.8333, 0.1667, 0.1659], ["Ga", 0.0, 0.5, 0.2045], ["Ga", 0.1667, 0.8333, 0.2045], ["Ga", 0.0, 0.0, 0.2045], ["Ga", 0.1667, 0.3333, 0.2045], ["Ga", 0.3333, 0.6667, 0.2045], ["Ga", 0.3333, 0.1667, 0.2045], ["Ga", 0.5, 0.5, 0.2045], ["Ga", 0.6667, 0.8333, 0.2045], ["Ga", 0.5, 0.0, 0.2045], ["Ga", 0.6667, 0.3333, 0.2045], ["Ga", 0.8333, 0.6667, 0.2045], ["Ga", 0.8333, 0.1667, 0.2045], ["N", 0.1667, 0.6667, 0.2171], ["N", 0.3333, 1.0, 0.2171], ["N", 0.1667, 0.1667, 0.2171], ["N", 0.3333, 0.5, 0.2171], ["N", 0.5, 0.8333, 0.2171], ["N", 0.5, 0.3333, 0.2171], ["N", 0.6667, 0.6667, 0.2171], ["N", 0.8333, 1.0, 0.2171], ["N", 0.6667, 0.1667, 0.2171], ["N", 0.8333, 0.5, 0.2171], ["N", 0.0, 0.8333, 0.2171], ["N", 1.0, 0.3333, 0.2171], ["H", 0.3333, 1.0, 0.2371], ["H", 0.1667, 0.1667, 0.2371], ["H", 0.3333, 0.5, 0.2371], ["H", 0.5, 0.8333, 0.2371], ["H", 0.6667, 0.6667, 0.2371], ["H", 0.6667, 0.1667, 0.2371], ["H", 0.8333, 0.5, 0.2371], ["H", 0.0, 0.8333, 0.2371], ["H", 1.0, 0.3333, 0.2371], ["Sr", 0.2799, 0.4147, 0.8768], ["Sr", 0.5891, 0.9807, 0.6471], ["O", 0.0331, 0.5379, 0.9619], ["Sr", 0.6355, 0.6329, 0.6593], ["O", 0.9068, 0.7528, 0.6559], ["Sr", 0.4258, 0.2031, 0.8512], ["O", 0.9874, 0.5602, 0.7542], ["O", 0.3678, 0.4488, 0.7755], ["Sr", 0.6765, 0.8732, 0.5949], ["Sr", 0.2089, 0.7791, 0.757], ["O", 0.4792, 0.1433, 0.7287], ["O", 0.9801, 0.1716, 0.6591], ["O", 0.4467, 0.1906, 0.8028], ["O", 0.3318, 0.8464, 0.648], ["O", 0.9041, 0.8206, 0.9047], ["Sr", 0.9578, 0.9692, 0.6374], ["Sr", 0.229, 0.968, 0.8931], ["O", 0.1431, 0.7853, 0.5912], ["O", 0.3686, 0.7193, 0.7399], ["O", 0.0584, 0.7001, 0.9038], ["Si", 0.9085, 0.6843, 0.8926], ["O", 0.6112, 0.1455, 0.8337], ["O", 0.4816, 0.5483, 0.6983], ["O", 0.4769, 0.8422, 0.903], ["Sr", 0.9413, 0.0206, 0.8785], ["O", 0.5396, 0.6398, 0.8879], ["O", 0.4351, 0.422, 0.839], ["O", 0.0816, 0.4045, 0.8489], ["O", 0.616, 0.864, 0.8578], ["O", 0.3494, 0.6717, 0.8617], ["Sr", 0.6677, 0.6275, 0.8485], ["O", 0.673, 0.4488, 0.6361], ["Sr", 0.9161, 0.2061, 0.826], ["Sr", 0.5369, 0.6381, 0.7424], ["Sr", 0.408, 0.8701, 0.8266], ["O", 0.6688, 0.847, 0.9616], ["O", 0.7724, 0.5438, 0.9029], ["O", 0.2847, 0.4787, 0.924], ["O", 0.7675, 0.8589, 0.7397], ["O", 0.8048, 0.1606, 0.7276], ["Sr", 0.65, 0.2607, 0.5996], ["O", 0.8049, 0.6303, 0.9624], ["O", 0.1729, 0.3602, 0.5908], ["O", 0.0381, 0.0323, 0.9636], ["O", 0.0516, 0.3068, 0.7886], ["Sr", 0.2635, 0.505, 0.8121], ["O", 0.7978, 0.133, 0.5894], ["Si", 0.5771, 0.1583, 0.802], ["Sr", 0.4085, 0.2412, 0.935], ["Sr", 0.7589, 0.3471, 0.7415], ["O", 0.1798, 0.1603, 0.899], ["O", 0.7143, 0.2917, 0.7892], ["O", 0.3613, 0.5316, 0.6443], ["Sr", 0.3654, 0.9957, 0.6879], ["Sr", 0.0119, 0.8255, 0.9473], ["Sr", 0.8159, 0.4258, 0.9407], ["O", 0.7581, 0.4143, 0.6857], ["Sr", 0.8003, 0.967, 0.6982], ["Sr", 0.4037, 0.4317, 0.6076], ["Sr", 0.6272, 0.078, 0.8788], ["Sr", 0.5623, 0.9826, 0.7394], ["O", 0.5971, 0.2707, 0.9634], ["Sr", 0.5301, 0.3584, 0.7055], ["Sr", 0.216, 0.1965, 0.7961], ["O", 0.6673, 0.5061, 0.745], ["O", 0.1266, 0.5, 0.6968], ["O", 0.262, 0.9419, 0.8494], ["O", 0.4301, 0.6683, 0.5862], ["O", 0.2001, 0.3441, 0.9677], ["O", 0.1581, 0.8517, 0.7144], ["O", 0.9298, 0.4809, 0.6458], ["O", 0.1814, 0.6842, 0.8093], ["Sr", 0.2614, 0.6465, 0.6188], ["O", 0.9295, 0.9243, 0.5898], ["Sr", 0.1668, 0.4482, 0.7439], ["Sr", 0.2992, 0.9845, 0.614], ["O", 0.0972, 0.9698, 0.7734], ["Sr", 0.939, 0.5063, 0.7982], ["Si", 0.7624, 0.3963, 0.6537], ["O", 0.0198, 0.0648, 0.8322], ["Sr", 0.1151, 0.6315, 0.8576], ["O", 0.5691, 0.9279, 0.6917], ["Si", 0.3245, 0.4849, 0.9542], ["Sr", 0.0402, 0.8627, 0.82], ["Sr", 0.9032, 0.6418, 0.6129], ["Sr", 0.5744, 0.4394, 0.7887], ["O", 0.2363, 0.8681, 0.9628], ["O", 0.837, 0.2001, 0.9632], ["O", 0.8195, 0.112, 0.9046], ["Sr", 0.2326, 0.6876, 0.9335], ["O", 0.9195, 0.6972, 0.8607], ["Sr", 0.9301, 0.0971, 0.7571], ["O", 0.3905, 0.2076, 0.5899], ["Sr", 0.3645, 0.6817, 0.689], ["Sr", 0.9697, 0.3004, 0.6184], ["Sr", 0.659, 0.6741, 0.9311], ["Si", 0.4966, 0.7545, 0.8787], ["Sr", 0.9168, 0.2971, 0.6888], ["O", 0.4995, 0.9957, 0.5918], ["O", 0.9187, 0.4538, 0.5881], ["Sr", 0.2221, 0.0818, 0.7303], ["O", 0.5339, 0.0098, 0.7881], ["O", 0.3265, 0.1833, 0.6799], ["Sr", 0.0208, 0.1984, 0.9362], ["O", 0.471, 0.1478, 0.8992], ["O", 0.8093, 0.6427, 0.8041], ["O", 0.349, 0.632, 0.9666], ["O", 0.4691, 0.4794, 0.9611], ["O", 0.6671, 0.5523, 0.578], ["Sr", 0.6432, 0.02, 0.9401], ["Sr", 0.8786, 0.7289, 0.7558], ["Sr", 0.2275, 0.331, 0.6787], ["O", 0.1091, 0.218, 0.7249], ["O", 0.7063, 0.2328, 0.6453], ["O", 0.7073, 0.8578, 0.6394], ["Sr", 0.0135, 0.6563, 0.6863]]}, "structure_after_r2scan": {"lattice_angstrom": [[9.567, 5.524, 0.0], [-9.567, 5.524, 0.0], [0.0, 0.0, 50.809]], "sites_fractional": [["Ga", 0.9925, 0.4963, 0.5548], ["Ga", 0.1609, 0.8233, 0.5556], ["Ga", 0.9856, 0.9826, 0.5565], ["Ga", 0.1625, 0.3309, 0.5556], ["Ga", 0.3435, 0.6625, 0.5547], ["Ga", 0.334, 0.1719, 0.5548], ["Ga", 0.5195, 0.5052, 0.5507], ["Ga", 0.6653, 0.8385, 0.5396], ["Ga", 0.4941, 0.0036, 0.5557], ["Ga", 0.6675, 0.3363, 0.5409], ["Ga", 0.8121, 0.6532, 0.5512], ["Ga", 0.8337, 0.1696, 0.5546], ["N", 0.1699, 0.66, 0.542], ["N", 0.3268, 0.9985, 0.5417], ["N", 0.1579, 0.158, 0.5428], ["N", 0.3402, 0.4938, 0.541], ["N", 0.4969, 0.8397, 0.5393], ["N", 0.4969, 0.3313, 0.5373], ["N", 0.6655, 0.6736, 0.5352], ["N", 0.8353, 0.0051, 0.5391], ["N", 0.6638, 0.1652, 0.5398], ["N", 0.8347, 0.5031, 0.537], ["N", 0.9913, 0.8202, 0.5412], ["N", 0.9984, 0.3333, 0.5405], ["Ga", 0.1668, 0.6658, 0.503], ["Ga", 0.3315, 0.9998, 0.5029], ["Ga", 0.1652, 0.1657, 0.5034], ["Ga", 0.3331, 0.4985, 0.5024], ["Ga", 0.4939, 0.8337, 0.5005], ["Ga", 0.4957, 0.3322, 0.4995], ["Ga", 0.6668, 0.6648, 0.4982], ["Ga", 0.8396, 0.0057, 0.5005], ["Ga", 0.6663, 0.1621, 0.5009], ["Ga", 0.8377, 0.5036, 0.4994], ["Ga", 1.0, 0.8324, 0.5026], ["Ga", 0.0007, 0.3343, 0.5024], ["N", 0.0, 0.5, 0.4885], ["N", 0.1667, 0.8333, 0.4885], ["N", 0.0, 0.0, 0.4885], ["N", 0.1667, 0.3333, 0.4885], ["N", 0.3333, 0.6667, 0.4885], ["N", 0.3333, 0.1667, 0.4885], ["N", 0.5, 0.5, 0.4885], ["N", 0.6667, 0.8333, 0.4885], ["N", 0.5, 0.0, 0.4885], ["N", 0.6667, 0.3333, 0.4885], ["N", 0.8333, 0.6667, 0.4885], ["N", 0.8333, 0.1667, 0.4885], ["Ga", 0.0, 0.5, 0.45], ["Ga", 0.1667, 0.8333, 0.45], ["Ga", 0.0, 0.0, 0.45], ["Ga", 0.1667, 0.3333, 0.45], ["Ga", 0.3333, 0.6667, 0.45], ["Ga", 0.3333, 0.1667, 0.45], ["Ga", 0.5, 0.5, 0.45], ["Ga", 0.6667, 0.8333, 0.45], ["Ga", 0.5, 0.0, 0.45], ["Ga", 0.6667, 0.3333, 0.45], ["Ga", 0.8333, 0.6667, 0.45], ["Ga", 0.8333, 0.1667, 0.45], ["N", 0.1667, 0.6667, 0.4374], ["N", 0.3333, 1.0, 0.4374], ["N", 0.1667, 0.1667, 0.4374], ["N", 0.3333, 0.5, 0.4374], ["N", 0.5, 0.8333, 0.4374], ["N", 0.5, 0.3333, 0.4374], ["N", 0.6667, 0.6667, 0.4374], ["N", 0.8333, 1.0, 0.4374], ["N", 0.6667, 0.1667, 0.4374], ["N", 0.8333, 0.5, 0.4374], ["N", 0.0, 0.8333, 0.4374], ["N", 1.0, 0.3333, 0.4374], ["Ga", 0.1667, 0.6667, 0.3989], ["Ga", 0.3333, 1.0, 0.3989], ["Ga", 0.1667, 0.1667, 0.3989], ["Ga", 0.3333, 0.5, 0.3989], ["Ga", 0.5, 0.8333, 0.3989], ["Ga", 0.5, 0.3333, 0.3989], ["Ga", 0.6667, 0.6667, 0.3989], ["Ga", 0.8333, 1.0, 0.3989], ["Ga", 0.6667, 0.1667, 0.3989], ["Ga", 0.8333, 0.5, 0.3989], ["Ga", 0.0, 0.8333, 0.3989], ["Ga", 1.0, 0.3333, 0.3989], ["N", 0.0, 0.5, 0.3863], ["N", 0.1667, 0.8333, 0.3863], ["N", 0.0, 0.0, 0.3863], ["N", 0.1667, 0.3333, 0.3863], ["N", 0.3333, 0.6667, 0.3863], ["N", 0.3333, 0.1667, 0.3863], ["N", 0.5, 0.5, 0.3863], ["N", 0.6667, 0.8333, 0.3863], ["N", 0.5, 0.0, 0.3863], ["N", 0.6667, 0.3333, 0.3863], ["N", 0.8333, 0.6667, 0.3863], ["N", 0.8333, 0.1667, 0.3863], ["Ga", 0.0, 0.5, 0.3478], ["Ga", 0.1667, 0.8333, 0.3478], ["Ga", 0.0, 0.0, 0.3478], ["Ga", 0.1667, 0.3333, 0.3478], ["Ga", 0.3333, 0.6667, 0.3478], ["Ga", 0.3333, 0.1667, 0.3478], ["Ga", 0.5, 0.5, 0.3478], ["Ga", 0.6667, 0.8333, 0.3478], ["Ga", 0.5, 0.0, 0.3478], ["Ga", 0.6667, 0.3333, 0.3478], ["Ga", 0.8333, 0.6667, 0.3478], ["Ga", 0.8333, 0.1667, 0.3478], ["N", 0.1667, 0.6667, 0.3352], ["N", 0.3333, 1.0, 0.3352], ["N", 0.1667, 0.1667, 0.3352], ["N", 0.3333, 0.5, 0.3352], ["N", 0.5, 0.8333, 0.3352], ["N", 0.5, 0.3333, 0.3352], ["N", 0.6667, 0.6667, 0.3352], ["N", 0.8333, 1.0, 0.3352], ["N", 0.6667, 0.1667, 0.3352], ["N", 0.8333, 0.5, 0.3352], ["N", 0.0, 0.8333, 0.3352], ["N", 1.0, 0.3333, 0.3352], ["H", 0.3333, 1.0, 0.3151], ["H", 0.1667, 0.1667, 0.3151], ["H", 0.3333, 0.5, 0.3151], ["H", 0.5, 0.8333, 0.3151], ["H", 0.6667, 0.6667, 0.3151], ["H", 0.6667, 0.1667, 0.3151], ["H", 0.8333, 0.5, 0.3151], ["H", 0.0, 0.8333, 0.3151], ["H", 1.0, 0.3333, 0.3151], ["Ga", 0.0048, 0.4983, 0.9963], ["Ga", 0.1732, 0.8346, 0.9975], ["Ga", 0.9979, 0.0055, 0.9997], ["Ga", 0.1726, 0.3354, 0.0031], ["Ga", 0.3342, 0.6645, 0.0013], ["Ga", 0.3347, 0.1697, 0.0072], ["Ga", 0.505, 0.5047, 1.0], ["Ga", 0.671, 0.8386, 0.9969], ["Ga", 0.502, 0.0009, 0.0069], ["Ga", 0.6585, 0.3246, 0.9969], ["Ga", 0.8356, 0.666, 0.9966], ["Ga", 0.8374, 0.1711, 0.9985], ["N", 0.1682, 0.6677, 0.012], ["N", 0.3348, 0.002, 0.0136], ["N", 0.1679, 0.1666, 0.0145], ["N", 0.3406, 0.5032, 0.0144], ["N", 0.5006, 0.8329, 0.0126], ["N", 0.5018, 0.3376, 0.013], ["N", 0.6712, 0.6708, 0.0113], ["N", 0.8312, 0.0026, 0.0128], ["N", 0.6674, 0.168, 0.0131], ["N", 0.8318, 0.4945, 0.0099], ["N", 0.0043, 0.8357, 0.0106], ["N", 0.0052, 0.3359, 0.0126], ["Ga", 0.1656, 0.6659, 0.0503], ["Ga", 0.3315, 0.9981, 0.0525], ["Ga", 0.1645, 0.1661, 0.0524], ["Ga", 0.3348, 0.5005, 0.0519], ["Ga", 0.5008, 0.8312, 0.0514], ["Ga", 0.503, 0.3365, 0.0516], ["Ga", 0.6685, 0.6682, 0.0499], ["Ga", 0.8325, 0.0004, 0.0505], ["Ga", 0.6694, 0.1693, 0.0514], ["Ga", 0.8338, 0.4998, 0.049], ["Ga", 0.9999, 0.8329, 0.0495], ["Ga", 0.9998, 0.3344, 0.0506], ["N", 0.0, 0.5, 0.0637], ["N", 0.1667, 0.8333, 0.0637], ["N", 0.0, 0.0, 0.0637], ["N", 0.1667, 0.3333, 0.0637], ["N", 0.3333, 0.6667, 0.0637], ["N", 0.3333, 0.1667, 0.0637], ["N", 0.5, 0.5, 0.0637], ["N", 0.6667, 0.8333, 0.0637], ["N", 0.5, 0.0, 0.0637], ["N", 0.6667, 0.3333, 0.0637], ["N", 0.8333, 0.6667, 0.0637], ["N", 0.8333, 0.1667, 0.0637], ["Ga", 0.0, 0.5, 0.1022], ["Ga", 0.1667, 0.8333, 0.1022], ["Ga", 0.0, 0.0, 0.1022], ["Ga", 0.1667, 0.3333, 0.1022], ["Ga", 0.3333, 0.6667, 0.1022], ["Ga", 0.3333, 0.1667, 0.1022], ["Ga", 0.5, 0.5, 0.1022], ["Ga", 0.6667, 0.8333, 0.1022], ["Ga", 0.5, 0.0, 0.1022], ["Ga", 0.6667, 0.3333, 0.1022], ["Ga", 0.8333, 0.6667, 0.1022], ["Ga", 0.8333, 0.1667, 0.1022], ["N", 0.1667, 0.6667, 0.1148], ["N", 0.3333, 1.0, 0.1148], ["N", 0.1667, 0.1667, 0.1148], ["N", 0.3333, 0.5, 0.1148], ["N", 0.5, 0.8333, 0.1148], ["N", 0.5, 0.3333, 0.1148], ["N", 0.6667, 0.6667, 0.1148], ["N", 0.8333, 1.0, 0.1148], ["N", 0.6667, 0.1667, 0.1148], ["N", 0.8333, 0.5, 0.1148], ["N", 0.0, 0.8333, 0.1148], ["N", 1.0, 0.3333, 0.1148], ["Ga", 0.1667, 0.6667, 0.1533], ["Ga", 0.3333, 1.0, 0.1533], ["Ga", 0.1667, 0.1667, 0.1533], ["Ga", 0.3333, 0.5, 0.1533], ["Ga", 0.5, 0.8333, 0.1533], ["Ga", 0.5, 0.3333, 0.1533], ["Ga", 0.6667, 0.6667, 0.1533], ["Ga", 0.8333, 1.0, 0.1533], ["Ga", 0.6667, 0.1667, 0.1533], ["Ga", 0.8333, 0.5, 0.1533], ["Ga", 0.0, 0.8333, 0.1533], ["Ga", 1.0, 0.3333, 0.1533], ["N", 0.0, 0.5, 0.1659], ["N", 0.1667, 0.8333, 0.1659], ["N", 0.0, 0.0, 0.1659], ["N", 0.1667, 0.3333, 0.1659], ["N", 0.3333, 0.6667, 0.1659], ["N", 0.3333, 0.1667, 0.1659], ["N", 0.5, 0.5, 0.1659], ["N", 0.6667, 0.8333, 0.1659], ["N", 0.5, 0.0, 0.1659], ["N", 0.6667, 0.3333, 0.1659], ["N", 0.8333, 0.6667, 0.1659], ["N", 0.8333, 0.1667, 0.1659], ["Ga", 0.0, 0.5, 0.2045], ["Ga", 0.1667, 0.8333, 0.2045], ["Ga", 0.0, 0.0, 0.2045], ["Ga", 0.1667, 0.3333, 0.2045], ["Ga", 0.3333, 0.6667, 0.2045], ["Ga", 0.3333, 0.1667, 0.2045], ["Ga", 0.5, 0.5, 0.2045], ["Ga", 0.6667, 0.8333, 0.2045], ["Ga", 0.5, 0.0, 0.2045], ["Ga", 0.6667, 0.3333, 0.2045], ["Ga", 0.8333, 0.6667, 0.2045], ["Ga", 0.8333, 0.1667, 0.2045], ["N", 0.1667, 0.6667, 0.2171], ["N", 0.3333, 1.0, 0.2171], ["N", 0.1667, 0.1667, 0.2171], ["N", 0.3333, 0.5, 0.2171], ["N", 0.5, 0.8333, 0.2171], ["N", 0.5, 0.3333, 0.2171], ["N", 0.6667, 0.6667, 0.2171], ["N", 0.8333, 1.0, 0.2171], ["N", 0.6667, 0.1667, 0.2171], ["N", 0.8333, 0.5, 0.2171], ["N", 0.0, 0.8333, 0.2171], ["N", 1.0, 0.3333, 0.2171], ["H", 0.3333, 1.0, 0.2371], ["H", 0.1667, 0.1667, 0.2371], ["H", 0.3333, 0.5, 0.2371], ["H", 0.5, 0.8333, 0.2371], ["H", 0.6667, 0.6667, 0.2371], ["H", 0.6667, 0.1667, 0.2371], ["H", 0.8333, 0.5, 0.2371], ["H", 0.0, 0.8333, 0.2371], ["H", 1.0, 0.3333, 0.2371], ["Sr", 0.305, 0.4822, 0.8742], ["Sr", 0.5945, 0.0204, 0.6482], ["O", 0.0294, 0.5108, 0.9609], ["Sr", 0.638, 0.6613, 0.6586], ["O", 0.9114, 0.7879, 0.655], ["Sr", 0.4251, 0.2333, 0.8503], ["O", 0.9948, 0.592, 0.7542], ["O", 0.3762, 0.4893, 0.7747], ["Sr", 0.6587, 0.891, 0.5962], ["Sr", 0.2146, 0.8105, 0.757], ["O", 0.4777, 0.1741, 0.7274], ["O", 0.9816, 0.1989, 0.6595], ["O", 0.4507, 0.2289, 0.8021], ["O", 0.3351, 0.8747, 0.649], ["O", 0.8843, 0.8287, 0.9051], ["Sr", 0.9525, 0.9984, 0.6358], ["Sr", 0.2976, 0.9698, 0.8944], ["O", 0.1521, 0.8082, 0.5914], ["O", 0.3719, 0.7521, 0.7384], ["O", 0.0578, 0.7221, 0.9036], ["Si", 0.908, 0.7061, 0.8922], ["O", 0.6194, 0.1866, 0.8322], ["O", 0.4871, 0.5778, 0.6974], ["O", 0.4929, 0.9035, 0.9016], ["Sr", 0.9928, 0.047, 0.8819], ["O", 0.5485, 0.6932, 0.8879], ["O", 0.445, 0.4671, 0.8387], ["O", 0.1, 0.4503, 0.8482], ["O", 0.6137, 0.9076, 0.8552], ["O", 0.3499, 0.7211, 0.8645], ["Sr", 0.6794, 0.6713, 0.8483], ["O", 0.6871, 0.4852, 0.6356], ["Sr", 0.9425, 0.2388, 0.8289], ["Sr", 0.5425, 0.6719, 0.7412], ["Sr", 0.4222, 0.9114, 0.8253], ["O", 0.659, 0.8529, 0.962], ["O", 0.773, 0.5585, 0.9005], ["O", 0.3043, 0.4754, 0.9235], ["O", 0.7723, 0.8966, 0.7394], ["O", 0.8126, 0.1991, 0.7272], ["Sr", 0.6518, 0.3036, 0.5999], ["O", 0.8334, 0.6643, 0.9608], ["O", 0.1615, 0.3538, 0.5908], ["O", 0.0112, 0.0528, 0.9658], ["O", 0.0599, 0.3382, 0.7898], ["Sr", 0.2686, 0.5452, 0.8098], ["O", 0.8053, 0.1459, 0.5896], ["Si", 0.5834, 0.1994, 0.8008], ["Sr", 0.4157, 0.2685, 0.9308], ["Sr", 0.7674, 0.3876, 0.7408], ["O", 0.1881, 0.1034, 0.9115], ["O", 0.7155, 0.3353, 0.7875], ["O", 0.354, 0.5533, 0.6444], ["Sr", 0.3597, 0.0243, 0.6887], ["Sr", 0.0407, 0.8929, 0.9422], ["Sr", 0.8127, 0.4511, 0.9401], ["O", 0.7712, 0.4521, 0.685], ["Sr", 0.8046, 0.0015, 0.6978], ["Sr", 0.3896, 0.4463, 0.6085], ["Sr", 0.6694, 0.1391, 0.8764], ["Sr", 0.57, 0.0193, 0.7388], ["O", 0.5973, 0.285, 0.9629], ["Sr", 0.537, 0.3888, 0.7038], ["Sr", 0.2304, 0.2422, 0.7963], ["O", 0.6751, 0.5446, 0.7442], ["O", 0.1332, 0.5384, 0.6965], ["O", 0.2716, 0.9691, 0.8496], ["O", 0.4149, 0.6758, 0.5877], ["O", 0.2202, 0.3506, 0.9682], ["O", 0.1521, 0.8878, 0.7162], ["O", 0.9473, 0.5246, 0.6453], ["O", 0.1879, 0.7232, 0.8079], ["Sr", 0.2503, 0.6696, 0.6213], ["O", 0.9127, 0.9135, 0.5891], ["Sr", 0.1733, 0.4861, 0.7427], ["Sr", 0.3053, 0.0097, 0.6147], ["O", 0.0964, 0.0141, 0.7743], ["Sr", 0.9413, 0.5393, 0.798], ["Si", 0.7798, 0.4366, 0.6531], ["O", 0.07, 0.1211, 0.8359], ["Sr", 0.1186, 0.6727, 0.8556], ["O", 0.5725, 0.9621, 0.6918], ["Si", 0.3389, 0.4937, 0.9544], ["Sr", 0.0576, 0.9041, 0.8196], ["Sr", 0.9116, 0.679, 0.6124], ["Sr", 0.5842, 0.4815, 0.7885], ["O", 0.2241, 0.864, 0.9629], ["O", 0.8293, 0.2072, 0.9645], ["O", 0.851, 0.1405, 0.903], ["Sr", 0.2098, 0.6826, 0.9352], ["O", 0.9258, 0.734, 0.8605], ["Sr", 0.9385, 0.1351, 0.7568], ["O", 0.389, 0.2247, 0.589], ["Sr", 0.3717, 0.7139, 0.6883], ["Sr", 0.9673, 0.3231, 0.6187], ["Sr", 0.6668, 0.6933, 0.9307], ["Si", 0.5061, 0.8077, 0.8782], ["Sr", 0.9263, 0.3335, 0.6887], ["O", 0.5045, 0.0156, 0.5917], ["O", 0.9236, 0.477, 0.5879], ["Sr", 0.228, 0.1178, 0.733], ["O", 0.5399, 0.0514, 0.7866], ["O", 0.343, 0.2189, 0.6751], ["Sr", 0.0232, 0.2348, 0.9387], ["O", 0.5035, 0.1977, 0.895], ["O", 0.8199, 0.6836, 0.8036], ["O", 0.3451, 0.635, 0.9657], ["O", 0.4872, 0.5, 0.9622], ["O", 0.664, 0.5415, 0.5774], ["Sr", 0.6598, 0.0337, 0.9379], ["Sr", 0.8876, 0.7701, 0.7553], ["Sr", 0.2315, 0.3566, 0.6785], ["O", 0.1213, 0.2566, 0.7243], ["O", 0.7276, 0.2745, 0.6439], ["O", 0.7024, 0.887, 0.6402], ["Sr", 0.0189, 0.6936, 0.6865]]}, "definitions": "The barrier for holes is the channel's valence edge less the insulator's, and that for electrons is the insulator's conduction edge less the channel's. By our own rule, the glass's valence edge passes over one filled level for every 20 anions, which in oxides usually puts it 0.2 to 0.7 eV under the highest, and with nitrogen can put it further. Its conduction edge passes over up to as many empty levels that are spread over fewer than ten atoms.", "run_times": ["r²SCAN and HSE06 on the channel's crystal (4 atoms): 11 s on 16 vCPUs (Intel Xeon).", "melt, quench and vibrations of the glass with PET-MAD, 6 runs (103 atoms): 1,619 to 1,664 s each on 4 vCPUs (AMD EPYC).", "r²SCAN relaxation of the glass in the DFT code, 6 runs (103 atoms): 164 to 720 s each on 16 vCPUs (AMD EPYC, Intel Xeon).", "levels of the glass in the DFT code, once with HSE06 and twice with dielectric-dependent PBE0, 6 runs (103 atoms): 266 to 634 s each on 16 vCPUs (AMD EPYC, Intel Xeon).", "melt and quench of the insulator on the channel with PET-MAD, 10 runs (284 atoms): 746 to 1,723 s each on 16 vCPUs (AMD EPYC, Intel Xeon).", "r²SCAN relaxation of the stack in the DFT code, 10 runs (374 atoms): 569 to 1,271 s each on 16 vCPUs (AMD EPYC, Intel Xeon)."]}